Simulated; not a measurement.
{"formula": "FeSi", "space_group": "P2_13", "property": "the elastic constants, and the bulk, shear and Young's moduli", "method": {"name": "small strains, starting from the crystal as relaxed in r²SCAN+D4", "program": "our DFT code", "run_in": "r²SCAN+D4", "as_run": ["Our DFT code strained the relaxed crystal, in r²SCAN+D4."], "in_general": "The cell is strained slightly along each independent direction, its atoms are relaxed, and the elastic constants are read from the stresses, in the ground state's own method and magnetic order. The moduli are Hill's means for a dense polycrystal at 0 K. They say how a perfect crystal gives at first, and nothing of when it yields or breaks. Our DFT code, VASP or ABINIT gives the forces and stresses, and our own scripts fit the constants to them. Outside our DFT code they also relax the atoms, and they correct VASP's stress for its cutoff."}, "notes": ["Our DFT code strained the relaxed crystal, in r²SCAN+D4."], "values": {"bulk_modulus_in_GPa": null, "shear_modulus_in_GPa": null, "Young's_modulus_in_GPa": null}, "structure": {"cell": {"a": 4.391}, "sites": [["Fe", "4a", 0.113, 0.113, 0.113], ["Si", "4a", 0.4087, 0.4087, 0.4087]], "relaxed_in": "r²SCAN+D4", "starting_structure": "a calculated one from the Materials Project"}, "notes_on_the_results": {"notes": ["Stiffness: no result. A strained cell's electrons did not reach self-consistency."]}, "run_times": {"this_calculation": ["Our DFT code, r²SCAN+D4 relaxation in a fixed cell for the elastic constants, 3 runs (8 atoms, 16×16×16 k-mesh, spin-polarised): from 28 min (4 steps) to 2.1 h (5 steps) on 16 vCPUs (AMD EPYC), summing to 4.5 h.", "Our DFT code, r²SCAN+D4 relaxation in a fixed cell for the elastic constants, with its SCF unconverged, 5 runs (8 atoms, 16×16×16 k-mesh, spin-polarised): 22 to 73 min each on 16 vCPUs (AMD EPYC), summing to 3.8 h.", "Together these used 133 vCPU-hours."]}}